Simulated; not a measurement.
{"fragment": "Rh(acac)3", "formula": "RhC15H21O6", "abbreviations": {"acac": "acetylacetonate, C5H7O2"}, "face": "MnP-type RhSi(011)", "about": "Part of a network of reactions for the thermal atomic layer deposition of RhSi on itself. The slab was cut from the crystal at rev-vdW-DF2's lattice (a = 5.570, b = 3.107, c = 6.393 Å), and is 7.0 Å thick, with its lowest 50% of atoms held and Si outermost. In rev-vdW-DF2 it had the lowest surface energy of 38 endings of 9 low-index faces that aren't polar, each in its smallest cell, at chemical potentials midway between those of the film's equilibria with its two neighbouring solids. In rev-vdW-DF2's tests of this slab with Cl, CO and an adatom, a finer k-mesh than the energies' moved an energy of adsorption by up to 0.02 eV (1.2%), and more held layers by 0.05 eV (3.8%), where the percentages are of those energies' mean size. The film is taken to be this form of the crystal, though it may grow in another, or be amorphous.", "method": "Plane-wave PAW DFT. rev-vdW-DF2 made the structures and vibrations, from starts that learned potentials proposed, and r²SCAN+rVV10, optB88-vdW and RPBE are single points on those structures. optB88-vdW is close kin to rev-vdW-DF2, so their agreement shows little, and RPBE has no dispersion, so it binds large fragments too weakly. A star marks what is adsorbed. Each fragment is alone in its cell on a clean face, where a film that grows is crowded and rough. Energies are electronic, with no zero-point energy unless they say so. The slab is Rh48Si48, with its lowest 48 atoms held, in a cell of 1.58 nm² by 27.5 Å, with a dipole correction. Its k-mesh is 2×2 shifted for structures and 2×2 shifted for energies, which are extrapolated from a Gaussian smearing of 0.2 eV. Each energy had a search for lower electronic states. rev-vdW-DF2's also tested for a magnet, and the other methods have spin only where it found one. Free molecules and solids were relaxed in rev-vdW-DF2 too, in cells and meshes of their own, and each method has one cutoff for them and the slab. Atoms count as bonded within 1.22 times the sum of their covalent radii plus 0.1 Å, and hollows of different stacking aren't told apart. Wavenumbers are with the slab held still, so by the reduced mass the stretch of a bond to one of its atoms is too low, by up to about half where that atom is much the lighter.", "search": "The learned potential PET-MAD relaxed 112 starts, which were made by bringing the free molecule down onto the face, so a form that lies behind a barrier isn't among them. It then tried 96 changes to the lowest. Another learned potential relaxed 144 more starts. DFT relaxed 4 of the proposed structures. Its metal stayed off the slab. ", "known_errors": ["Against 9 binding energies of H, O and small molecules on Ru, Rh and Ir, derived from measurements, the mean absolute error was 0.33 eV (29% of the mean size) in rev-vdW-DF2, 0.49 (43%) in r²SCAN+rVV10, 0.33 (29%) in optB88-vdW and 0.29 (25%) in RPBE. In rev-vdW-DF2, all of them were too strong. RPBE's error is mostly that of NH₃ and two alkanes, which it binds too weakly or not at all. In rev-vdW-DF2, 7 differences between them of over 0.2 eV (0.61 on average) were 25% off, and 100% had the right sign. So rev-vdW-DF2 missed our pass mark (0.2 eV and 25%, with differences under 50% off and 85% right in sign). Trends between faces are barely tested. No measured case had a halogen, a precursor or a large ligand, or was on Mo or a compound.", "In all 26 whole reactions that were checked against tabulated enthalpies (of metal halides, carbonyls and RuO₄), all four methods put the way from the gaseous precursor to the film too far uphill, by a mean 1.6 to 1.9 eV a molecule (47% to 57% of the mean size). Their spread doesn't show this error, and how it's shared among the steps is unknown.", "A random 75 early fragments were searched again, about three times as hard and from another seed. In rev-vdW-DF2 that found a state over 0.1 eV lower (3% of a mean formation energy) in 6 of them, by at most 0.8 eV. The larger ones among them had had about 50 to 65 starts on PET-MAD, where later ones have 112."], "adsorption_energy_eV": {"reaction": "Rh(acac)3(g) → Rh(acac)3*", "rev-vdW-DF2": -1.7, "r²SCAN+rVV10": -2.1, "optB88-vdW": -1.85, "RPBE": 0.98, "range": "3.08 eV, 186% of their mean size (0.40 eV without RPBE)", "signs": "differ, but only by RPBE's"}, "formation_energy_eV": {"reaction": "Rh(solid) + 15 CH4(g) + 6 H2O(g) → Rh(acac)3* + 25.5 H2(g)", "rev-vdW-DF2": 15.02, "r²SCAN+rVV10": 16.53, "optB88-vdW": 14.28, "RPBE": 20.63, "range": "6.35 eV, 38% of their mean size (2.25 eV without RPBE)", "signs": "agree"}, "desorption": {"about": "Whole, by detailed balance with an ideal gas, assuming that every collision sticks with no barrier, on 15 sites a nm². It may react sooner. The adsorbate's atoms vibrate harmonically on a rigid slab, with imaginary modes and those under 50 cm⁻¹ raised to that, which understates the entropy of what is loosely bound.", "°C": [200, 300, 400], "rev-vdW-DF2_zero_point_change_on_adsorbing_eV": -0.04, "free_energy_of_adsorption_at_10_Pa_eV": {"rev-vdW-DF2": [-0.03, 0.32, 0.67], "r²SCAN+rVV10": [-0.44, -0.08, 0.27], "optB88-vdW": [-0.18, 0.18, 0.53]}, "log10_rate_constant_per_s": {"rev-vdW-DF2": [3.3, 6.4, 8.6], "r²SCAN+rVV10": [-1.0, 2.8, 5.5], "optB88-vdW": [1.7, 5.1, 7.5], "range": [4.3, 3.6, 3.1]}, "unbound_at_this_structure_or_too_weakly_bound_for_a_rate_in": ["RPBE"]}, "in_rev-vdW-DF2": {"bonded": "C to 1 Si (×2); C to 1 Rh; O to 1 Si", "bonds_to_the_slab_Å": {"C8–Si(s)": [2.39], "C22–Si(s)": [2.05], "C24–Rh(s)": [2.23], "O29–Si(s)": [1.76]}, "own_bonds_Å": {"C2–C6": 1.49, "Rh1–O7": 2.02, "C6–O7": 1.27, "C6–C8": 1.44, "C8–C10": 1.44, "C10–C11": 1.5, "Rh1–O15": 2.01, "C10–O15": 1.27, "C16–C20": 1.5, "Rh1–O21": 2.03, "C20–O21": 1.27, "C20–C22": 1.45, "C22–C24": 1.52, "C24–C25": 1.51, "Rh1–O29": 2.05, "C24–O29": 1.46, "C30–C34": 1.51, "Rh1–O35": 2.0, "C34–O35": 1.28, "C34–C36": 1.4, "C36–C38": 1.4, "C38–C39": 1.51, "Rh1–O43": 2.01, "C38–O43": 1.28}, "bader_charge_e": -0.93, "bader_charges_e": {"Rh1": 1.4, "C2": -0.0, "C6": 0.78, "O7": -1.05, "C8": -0.22, "C10": 0.79, "C11": 0.0, "O15": -1.04, "C16": 0.01, "C20": 0.79, "O21": -1.05, "C22": -0.45, "C24": 0.31, "C25": 0.02, "O29": -1.22, "C30": 0.02, "C34": 0.74, "O35": -1.05, "C36": -0.05, "C38": 0.75, "C39": 0.02, "O43": -1.05}, "work_function_eV": {"clean": 4.84, "with_it": 3.23}, "d_band_centre_of_the_bonded_atoms_when_clean_eV": -2.07, "largest_move_of_a_slab_atom_Å": 0.21, "wavenumbers_cm-1": "15 33 46 49 56 67 71 79 81 89 91 102 121 131 133 152 163 177 181 187 205 209 223 227 235 244 254 262 268 282 299 307 328 339 344 372 411 429 440 445 457 491 509 538 542 600 620 627 640 650 657 681 689 700 754 768 798 806 884 900 922 929 939 941 976 983 988 1002 1004 1010 1013 1015 1017 1018 1020 1057 1128 1167 1168 1191 1238 1258 1326 1332 1336 1339 1343 1346 1348 1380 1384 1401 1403 1405 1409 1412 1419 1420 1421 1425 1425 1428 1456 1473 1479 1512 1519 1543 2836 2903 2926 2931 2955 2957 2960 2972 2985 2997 2999 3012 3014 3016 3041 3044 3054 3055 3055 3065 3115", "poses_and_their_eV_above_it_on_the_structures_mesh": [["C to 1 Si (×2); C to 1 Rh; O to 1 Si", 0.0], ["C to 1 Si; C to 1 Rh; O to 1 Si", 0.27], ["O to 1 Si (×2)", 0.54]], "structure_Å": "Rh1 0.00 0.00 3.40; C2 -0.96 3.98 2.49; H3 -1.97 3.77 2.14; H4 -1.00 4.34 3.54; H5 -0.50 4.77 1.88; C6 -0.14 2.73 2.49; O7 -0.77 1.62 2.47; C8 1.30 2.86 2.50; H9 1.66 3.89 2.57; C10 2.21 1.87 2.98; C11 3.67 2.18 2.99; H12 3.86 3.17 3.45; H13 4.23 1.40 3.51; H14 4.04 2.25 1.94; O15 1.89 0.71 3.38; C16 -3.64 -2.31 3.21; H17 -3.90 -2.07 4.25; H18 -4.30 -1.72 2.56; H19 -3.81 -3.37 3.00; C20 -2.21 -1.91 2.93; O21 -1.88 -0.78 3.40; C22 -1.44 -2.78 2.08; H23 -1.57 -3.83 2.39; C24 -0.01 -2.53 1.61; C25 1.01 -3.45 2.24; H26 0.80 -4.48 1.93; H27 2.02 -3.19 1.90; H28 0.97 -3.38 3.34; O29 0.35 -1.12 1.72; C30 1.41 -2.71 6.38; H31 0.80 -3.59 6.11; H32 2.41 -2.88 5.95; H33 1.49 -2.65 7.47; C34 0.81 -1.47 5.77; O35 0.67 -1.53 4.50; C36 0.47 -0.39 6.60; H37 0.65 -0.52 7.67; C38 -0.10 0.83 6.20; C39 -0.42 1.88 7.23; H40 0.14 2.80 7.00; H41 -0.19 1.55 8.24; H42 -1.49 2.14 7.16; O43 -0.39 1.17 5.00; Si(s) 1.57 2.88 0.13; Si(s) -2.24 -2.99 0.20; Rh(s) 0.00 -2.85 -0.60; Si(s) 0.22 -0.49 0.08"}, "run_times": ["a search for a fragment's poses with the learned potential PET-MAD (139 atoms): 2,314 s on 16 vCPUs (AMD EPYC).", "relaxations with a learned potential, and not DFT (139 atoms): 46 s on one shared H100.", "rev-vdW-DF2 relaxation of a slab, 5 runs (96 to 139 atoms): 34 to 931 s each on 16 vCPUs (AMD EPYC).", "rev-vdW-DF2 single point on a slab, with a search for lower electronic states, 3 runs (96 to 139 atoms): 38 to 483 s each on 16 vCPUs (AMD EPYC, Intel Xeon).", "r²SCAN+rVV10 single point on a slab, with a search for lower electronic states, 2 runs (96 to 139 atoms): 191 to 205 s each on 16 vCPUs (AMD EPYC).", "optB88-vdW single point on a slab, with a search for lower electronic states, 2 runs (96 to 139 atoms): 39 to 68 s each on 16 vCPUs (AMD EPYC).", "RPBE single point on a slab, with a search for lower electronic states, 2 runs (96 to 139 atoms): 34 to 37 s each on 16 vCPUs (AMD EPYC).", "rev-vdW-DF2 force constants of an adsorbate by finite differences in the DFT code, 8 runs (139 atoms): 704 to 1,210 s each on 16 vCPUs (AMD EPYC, Intel Xeon)."]}